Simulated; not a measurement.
{"formula": "LiTlCd2Br6", "space_group": "C2/c", "property": "orbital make-up of the electronic states", "method": {"name": "r²SCAN+rVV10, with Löwdin's projections of the states", "program": "our DFT code", "known_error": "In our tests on 61 crystals, our DFT code and VASP agreed within 0.05 eV on a centre and 1 point on a share nine times in ten, but another choice of orbitals often changes a share by 10 to 60% of itself, and typically moves a centre by 0.1 eV, or by 0.3 for an early metal's d and 0.7 for a metal's p."}, "notes": ["Our DFT code projects the states on free atoms' orbitals, made orthogonal by Löwdin's method, and our own script averages over energy, so counts and shares are approximate.", "A shell's centre is the mean energy of the middle 80% of its filled states, over all its element's atoms, and its marks are the means around their 10% and 90% points. Its count includes its share of the bonds, so a formally empty shell has one too.", "In our tests against measurement (in arXiv:1505.05245 and arXiv:2007.11150), r²SCAN put the d states of Zn and Cd 1.6 to 3.2 eV too high.", "Energies are from the valence-band top, and states are counted down to −17 eV. A shell may have gaps between its marks, so its centre is a mean and needn't be a level. Weight in a distant band can pull a mark far out, and the centre too.", "The shares of the highest filled and the lowest empty state are means over any states that are degenerate with them. Those within 0.3 eV can differ, since a flatter band nearby can outweigh that state.", "These states are calculated without spin–orbit coupling, which would split Br 4p and Tl 6p.", "The remaining notes are on the crystal's structure and ground state.", "Without spin–orbit coupling, the gap in r²SCAN+rVV10 of a halide of Tl or Pb is typically about 10% too narrow."], "caution": "Some of these results are doubtful; see the notes after them.", "structure": {"cell": {"a": 14.273, "b": 12.453, "c": 7.903, "beta": 111.02}, "sites": [["Li", "4e", 0, 0.1797, 0.25], ["Tl", "4e", 0, 0.8421, 0.25], ["Cd", "8f", 0.1874, 0.4315, 0.704], ["Br", "8f", 0.1179, 0.0551, 0.1544], ["Br", "8f", 0.1292, 0.2555, 0.5245], ["Br", "8f", 0.1231, 0.4056, 0.9792]], "relaxed_in": "r²SCAN+rVV10", "starting_structure": "a calculated one from the Alexandria database"}, "values": {"filled_shells": {"Tl 6s": {"electrons_per_atom": 2.0, "centre_eV": -3.38, "lower_mark_eV": -4.7, "upper_mark_eV": -0.3}, "Tl 6p": {"electrons_per_atom": 0.8, "centre_eV": null, "lower_mark_eV": null, "upper_mark_eV": -1.4}, "Cd 4d": {"electrons_per_atom": 10.0, "centre_eV": -7.81, "lower_mark_eV": -8.0, "upper_mark_eV": -7.6}, "Br 4p": {"electrons_per_atom": 5.6, "centre_eV": -1.92, "lower_mark_eV": -3.7, "upper_mark_eV": -0.9}}, "shares_within_0.3_eV_of_the_valence_band_top_percent": {"Br 4p": 74, "Tl 6s": 24, "the rest": 1}, "shares_within_0.3_eV_of_the_conduction_band_bottom_percent": {"Br 4p": 22, "Tl 6p": 9, "Tl 6s": 1, "the rest": 68}, "shares_of_the_highest_filled_state_percent": {"Br 4p": 73, "Tl 6s": 26, "the rest": 1}, "shares_of_the_lowest_empty_state_percent": {"Br 4p": 20, "Tl 6s": 3, "the rest": 77}}, "ground_state": {"method": "r²SCAN+rVV10", "program": "our DFT code", "energy_above_hull_meV_per_atom": 100, "magnetic_order": "none"}, "notes_on_the_results": {"notes": ["Part of Tl 6p lies far down, among the s bands, which pull its lower mark down to −14.3 eV, and can pull its centre too, which comes out at −4.53 eV, so neither is given as a value.", "The rest of the states lies in shells that aren't named, such as most elements' outer s, or in no orbital, as between the atoms. At the conduction-band bottom it is so large that the named shells are a poor description. Most metals' empty p shells aren't projected on, so their neighbours' counts and shares take in part of that weight."]}, "run_times": {"this_property": ["Our DFT code, r²SCAN+rVV10 single point with density of states (20 atoms, 36 k-points, 288-point k-mesh for the density of states): 2.2 min on 16 vCPUs (Intel Xeon)."]}}